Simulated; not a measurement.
{"material": "P4/mmm TaRu(101) on P4₂/mnm MoO₂(100)", "family": "joints between two conductors", "design": {"substrate": "MoO2 P4_2/mnm", "film": "TaRu", "fit": 1}, "method": "One abrupt interface between two stoichiometric slabs in vacuum, at 0 K, with the film strained to the substrate. Indices are on the axes of each space group's standard setting. Each crystal was relaxed beforehand in r²SCAN+rVV10 in VASP. The learned potential PET-MAD ranked its faces and endings, and with D3 chose the arrangement, and but for magnetic metals and some other magnets set the film's thinning and inner displacements and each slab's far face, which DFT holds as they are. r²SCAN+rVV10 in our DFT code (PAW, 480 eV, dipole correction) relaxed up to 6 Å on each side of the interface, and the same atoms of each slab alone, for up to three pairs of endings. The values are those of the pair with the highest work of separation less the cost of its two cuts, which is the potential's less what the bare slabs gain in DFT.", "check_against_measurements": {"summary": "The works were compared with published values for 30 pairs. The 6 pairs of solid elements, whose values rest on estimated surface energies, were 0.27 J/m² off (root mean square), but the 24 of a metal on a carbide, nitride or boride, mostly measured as liquid drops and then raised by 28% (the median by which the solid metals' calculated surface energies exceed their liquids' measured surface tensions), were 1.3 J/m² too high on average, and their differences hardly beat predicting none (1.15 against 1.26 J/m²). The work functions of 41 faces, nearly all of elements, were 0.31 eV off, and 0.11 eV too low on average. Works between other compounds, and the distance, are unchecked. About a fifth of the library was added after this comparison: most of its magnets, ordered alloys and semimetals, every crystal of over 24 atoms, and those with Pr, Nd or a noble gas.", "properties": {"work of separation": {"bar": "missed, with an error in a change of 1.18 J/m², against a bar of 0.45 and 1.44 for predicting no change", "least_change_taken_as_resolved": "1.45 J/m²"}, "contact potential": {"bar": "missed, with an error in a change of 0.41 eV, against a bar of 0.30 and 0.82 for predicting no change", "least_change_taken_as_resolved": "0.45 eV"}}}, "warnings": ["MoO₂ is taken to have no magnetic order, and so has no spin here, whether or not r²SCAN would give it a moment.", "Nothing tests how far the two crystals would react in time, or whether this interface could be grown. Other faces, endings or oxygen contents can give very different values."], "substrate": {"formula": "MoO2", "space_group": "P4_2/mnm", "lattice_lengths_A": [4.912, 4.912, 2.706], "face": "(100)", "cells_in_the_ending": 1, "outer_planes_before_relaxing": "O, Mo at 1.1 Å, O at 2.1 Å, O at 2.5 Å", "on_the_relaxed_bare_face": "each element's outermost atom lies at a depth of 0.0 Å for O and 1.3 Å for Mo", "bare_work_function_eV": 6.13}, "film": {"formula": "TaRu", "space_group": "P4/mmm", "lattice_lengths_A": [3.042, 3.042, 3.378], "face": "(101)", "cells_in_the_ending": 1, "outer_planes_before_relaxing": "TaRu, TaRu at 2.3 Å", "on_the_relaxed_bare_face": "each element's outermost atom lies at a depth of 0.0 Å for Ta and 0.3 Å for Ru", "note": "The lattice lengths are the unstrained crystal's, and the bare levels the strained film's.", "bare_work_function_eV": 4.71}, "fit": "5 cells of TaRu(101) on 5 of MoO₂(100), with [12-1] along [012], in 66.5 Å² and 135 atoms; the film is strained by +0.1% and −4.0% in the plane and +2.3% along its normal", "values": {"work_of_separation_J_per_m2": 2.59, "shortest_distance_across_A": 1.9, "contact_potential_eV": -1.42}, "standard_errors": {}, "definitions": {"work_of_separation_J_per_m2": "The energy to part the interface into two relaxed slabs, with the film still strained.", "shortest_distance_across_A": "The shortest distance between an atom of the substrate and one of the film.", "contact_potential_eV": "The film's work function less the substrate's, on the bare faces that join."}, "search": ["the learned potential PET-MAD, with D3's dispersion, relaxed 32 placings, and has a work of separation of 2.46 J/m² for this one", "MoO₂ ends, before relaxing and in one cell of its face, in O, Mo at 1.1 Å, O at 2.1 Å, O at 2.5 Å", "TaRu ends, before relaxing and in one cell of its face, in TaRu, TaRu at 2.3 Å"], "other_endings": [], "bonding": "shortest distance across 1.90 Å (Ta–O, the film's atom first); contacts within 1.17 times their covalent radii and 0.7 Å of both atoms' shortest: Ta–O 10.5 per nm² at 1.90–2.21 Å, Ru–O 6.0 per nm² at 2.09–2.19 Å, Ta–Mo 3.0 per nm² at 2.63–2.77 Å, Ru–Mo 4.5 per nm² at 2.66–3.09 Å", "structure": {"cell_A": [[-5.411, 4.912, 0.0], [-8.117, -4.912, 0.0], [0.0, 0.0, 38.4]], "symbols": "O Mo O O Mo O O Mo O O Mo O O Mo O O Mo O O Mo O O Mo O O Mo O O Mo O O Mo O O Mo O O Mo O O Mo O O Mo O O Mo O O Mo O O Mo O O Mo O O Mo O O Mo O O Mo O O Mo O O Mo O O Mo O Ta Ru Ta Ru Ta Ru Ta Ru Ta Ru Ta Ru Ta Ru Ta Ru Ta Ru Ta Ru Ta Ru Ta Ru Ta Ru Ta Ru Ta Ru Ta Ru Ta Ru Ta Ru Ta Ru Ta Ru Ta Ru Ta Ru Ta Ru Ta Ru Ta Ru Ta Ru Ta Ru Ta Ru Ta Ru Ta Ru", "substrate_atoms": 75, "positions_from_the_learned_potential_A": [[-9.48, 0.17, 6.65], [-10.83, 0.02, 7.99], [-4.06, -1.14, 8.86], [-10.82, 1.4, 9.23], [-9.47, 2.44, 10.4], [-5.41, -1.38, 11.41], [-9.47, 1.07, 11.73], [-10.82, -0.0, 12.82], [-4.02, -1.11, 13.86], [-10.79, 1.39, 14.29], [-9.3, 2.39, 15.29], [-5.37, -1.47, 16.11], [-9.4, 1.04, 16.85], [-10.89, -0.11, 17.69], [-3.93, -1.69, 18.86], [-6.77, 0.17, 6.65], [-8.12, 0.02, 7.99], [-6.77, 3.78, 8.86], [-8.12, 1.4, 9.23], [-6.77, 2.44, 10.4], [-2.71, -1.38, 11.41], [-6.76, 1.07, 11.73], [-8.12, 0.0, 12.82], [-6.79, 3.84, 13.83], [-8.08, 1.31, 14.22], [-6.84, 2.57, 15.26], [-2.75, -1.29, 16.38], [-6.81, 1.34, 16.85], [-7.9, 0.04, 17.89], [-6.72, 3.89, 18.81], [-4.06, 0.17, 6.65], [-5.42, 0.02, 7.99], [-12.18, -1.14, 8.86], [-5.41, 1.4, 9.23], [-4.06, 2.44, 10.4], [-5.41, 3.53, 11.41], [-4.06, 1.07, 11.73], [-5.41, -0.0, 12.82], [-12.17, -1.11, 13.82], [-5.44, 1.39, 14.22], [-4.11, 2.5, 15.21], [-5.44, 3.63, 16.23], [-4.0, 1.19, 16.7], [-5.47, 0.01, 17.23], [-4.23, 3.4, 18.49], [-1.36, 0.17, 6.65], [-2.71, 0.02, 7.99], [-9.47, -1.14, 8.86], [-2.71, 1.4, 9.23], [-9.47, -2.47, 10.4], [-10.82, -1.38, 11.41], [-1.35, 1.07, 11.73], [-2.71, -0.0, 12.82], [-9.45, -1.11, 13.85], [-2.71, 1.4, 14.25], [-9.37, -2.46, 15.32], [-10.84, -1.36, 16.16], [-1.39, 1.09, 16.88], [-2.92, 0.01, 17.86], [-9.38, -1.37, 18.29], [-12.18, 0.17, 6.65], [-8.12, -4.89, 7.99], [-6.77, -1.14, 8.86], [-8.12, -3.51, 9.23], [-6.77, -2.47, 10.4], [-8.12, -1.38, 11.41], [-6.76, -3.84, 11.73], [0.0, 0.0, 12.82], [-6.77, -1.13, 13.81], [-8.14, -3.62, 14.23], [-6.91, -2.45, 15.21], [-8.05, -1.26, 16.27], [-6.69, -3.72, 16.74], [-13.33, 0.06, 17.71], [-6.46, -1.33, 18.49], [-11.38, 1.15, 31.75], [-8.41, -2.78, 31.5], [-8.14, -4.25, 29.41], [-6.25, -2.28, 29.44], [-11.46, 1.14, 27.11], [-8.49, -2.79, 27.11], [-8.39, -4.46, 24.71], [-6.77, -2.38, 24.64], [-6.6, -3.85, 22.38], [-9.05, -2.84, 22.56], [-0.88, 0.61, 20.15], [-7.13, -2.36, 20.34], [-7.05, 2.14, 31.75], [-4.08, -1.8, 31.5], [-9.23, 1.64, 29.41], [-7.33, 3.61, 29.44], [-7.14, 2.12, 27.11], [-4.16, -1.81, 27.11], [-9.7, 1.82, 24.8], [-7.57, 3.59, 24.93], [-7.78, 2.19, 22.57], [-4.83, -1.86, 22.29], [-9.94, 1.64, 19.92], [-2.69, -1.32, 20.5], [-10.84, -1.79, 31.75], [-5.16, 4.1, 31.5], [-4.9, 2.63, 29.41], [-11.12, -0.31, 29.44], [-10.92, -1.81, 27.11], [-5.24, 4.09, 27.11], [-5.18, 2.41, 24.73], [-11.36, -0.34, 24.95], [-3.47, 3.11, 22.61], [-5.92, 4.03, 22.32], [-5.57, 2.49, 19.9], [-11.87, -0.29, 20.21], [-6.51, -0.81, 31.75], [-8.95, 0.17, 31.5], [-8.69, -1.3, 29.41], [-6.79, 0.67, 29.44], [-6.59, -0.83, 27.11], [-9.03, 0.16, 27.11], [-9.04, -1.31, 24.81], [-7.32, 0.62, 24.71], [-7.16, -0.84, 22.44], [-9.62, 0.14, 22.56], [-9.47, -1.35, 20.18], [-7.64, 0.71, 20.44], [-2.18, 0.17, 31.75], [-4.62, 1.15, 31.5], [-4.36, -0.32, 29.41], [-2.46, 1.65, 29.44], [-2.27, 0.16, 27.11], [-4.7, 1.14, 27.11], [-4.8, -0.34, 24.78], [-2.63, 1.63, 24.97], [-2.99, 0.2, 22.67], [-5.44, 1.11, 22.32], [-5.2, -0.32, 19.85], [-3.2, 1.58, 20.55]], "relaxed_positions_A": [[-9.48, 0.17, 6.65], [-10.83, 0.02, 7.99], [-4.06, -1.14, 8.86], [-10.82, 1.4, 9.23], [-9.47, 2.44, 10.4], [-5.41, -1.38, 11.41], [-9.47, 1.07, 11.73], [-10.82, 0.0, 12.82], [-4.03, -1.1, 13.87], [-10.8, 1.38, 14.27], [-9.31, 2.38, 15.32], [-5.4, -1.52, 16.15], [-9.38, 1.06, 16.82], [-10.93, -0.07, 17.7], [-4.09, -1.66, 18.85], [-6.77, 0.17, 6.65], [-8.12, 0.02, 7.99], [-6.77, 3.78, 8.86], [-8.12, 1.4, 9.23], [-6.77, 2.44, 10.4], [-2.71, -1.38, 11.41], [-6.76, 1.07, 11.73], [-8.12, 0.0, 12.82], [-6.79, 3.84, 13.84], [-8.09, 1.33, 14.2], [-6.88, 2.55, 15.26], [-2.72, -1.28, 16.4], [-6.75, 1.23, 16.76], [-7.87, 0.04, 17.86], [-6.77, 3.82, 18.82], [-4.06, 0.17, 6.65], [-5.42, 0.02, 7.99], [-12.18, -1.14, 8.86], [-5.41, 1.4, 9.23], [-4.06, 2.44, 10.4], [-5.41, 3.53, 11.41], [-4.06, 1.07, 11.73], [-5.41, 0.0, 12.82], [-12.18, -1.1, 13.83], [-5.4, 1.4, 14.24], [-4.05, 2.51, 15.22], [-5.45, 3.57, 16.24], [-4.03, 1.17, 16.67], [-5.41, -0.05, 17.31], [-4.23, 3.39, 18.56], [-1.36, 0.17, 6.65], [-2.71, 0.02, 7.99], [-9.47, -1.14, 8.86], [-2.71, 1.4, 9.23], [-9.47, -2.47, 10.4], [-10.82, -1.38, 11.41], [-1.35, 1.07, 11.73], [-2.71, 0.0, 12.82], [-9.45, -1.1, 13.85], [-2.71, 1.4, 14.22], [-9.36, -2.46, 15.33], [-10.82, -1.33, 16.16], [-1.38, 1.11, 16.83], [-2.88, 0.05, 17.86], [-9.42, -1.3, 18.31], [-12.18, 0.17, 6.65], [-8.12, -4.89, 7.99], [-6.77, -1.14, 8.86], [-8.12, -3.51, 9.23], [-6.77, -2.47, 10.4], [-8.12, -1.38, 11.41], [-6.76, -3.84, 11.73], [0.0, 0.0, 12.82], [-6.78, -1.12, 13.81], [-8.13, -3.6, 14.21], [-6.91, -2.45, 15.21], [-8.05, -1.25, 16.27], [-6.75, -3.74, 16.73], [-13.35, 0.01, 17.7], [-6.57, -1.39, 18.55], [-11.58, 1.2, 31.78], [-8.6, -2.74, 31.53], [-8.34, -4.21, 29.44], [-6.44, -2.24, 29.47], [-11.66, 1.18, 27.14], [-8.68, -2.75, 27.14], [-8.61, -4.41, 24.75], [-6.96, -2.33, 24.67], [-6.76, -3.85, 22.46], [-9.19, -2.82, 22.56], [-0.98, 0.65, 20.13], [-7.26, -2.33, 20.36], [-7.25, 2.18, 31.78], [-4.27, -1.75, 31.53], [-9.42, 1.69, 29.44], [-7.52, 3.66, 29.47], [-7.33, 2.16, 27.14], [-4.35, -1.77, 27.14], [-9.87, 1.86, 24.82], [-7.76, 3.64, 24.95], [-7.92, 2.22, 22.61], [-4.96, -1.82, 22.32], [-10.07, 1.67, 19.97], [-2.8, -1.29, 20.45], [-11.04, -1.75, 31.78], [-5.36, 4.14, 31.53], [-5.09, 2.67, 29.44], [-11.31, -0.27, 29.47], [-11.12, -1.77, 27.14], [-5.44, 4.13, 27.14], [-5.4, 2.42, 24.77], [-11.58, -0.3, 24.93], [-3.6, 3.09, 22.66], [-6.04, 4.06, 22.31], [-5.67, 2.56, 20.02], [-11.95, -0.23, 20.2], [-6.71, -0.77, 31.78], [-9.14, 0.21, 31.53], [-8.88, -1.26, 29.44], [-6.98, 0.71, 29.47], [-6.79, -0.78, 27.14], [-9.22, 0.2, 27.14], [-9.23, -1.26, 24.82], [-7.52, 0.64, 24.71], [-7.3, -0.83, 22.48], [-9.77, 0.15, 22.52], [-9.58, -1.35, 20.2], [-7.77, 0.72, 20.43], [-2.38, 0.21, 31.78], [-4.81, 1.19, 31.53], [-4.55, -0.28, 29.44], [-2.65, 1.69, 29.47], [-2.46, 0.2, 27.14], [-4.9, 1.18, 27.14], [-4.96, -0.31, 24.81], [-2.83, 1.68, 24.99], [-3.11, 0.22, 22.66], [-5.57, 1.13, 22.37], [-5.36, -0.32, 19.93], [-3.33, 1.59, 20.51]], "largest_force_eV_per_A": 0.044}, "run_times": ["structure search with the learned potential PET-MAD and D3 (135 atoms): 220 s on 16 vCPUs (Intel Xeon).", "r²SCAN+rVV10 relaxation of a slab in our DFT code, 3 runs (60 to 135 atoms): 65 to 463 s each on 16 vCPUs (AMD EPYC).", "r²SCAN+rVV10 single point of a slab in our DFT code (135 atoms): 160 s on 60 vCPUs (AMD EPYC).", "r²SCAN+rVV10 single point of a slab in our DFT code, 2 runs (60 to 75 atoms): 71 to 89 s each on 16 vCPUs (AMD EPYC, Intel Xeon)."]}